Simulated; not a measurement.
{"formula": "Na3Nd3ZrSe8", "space_group": "R-3m", "property": "band gap", "method": {"name": "HSE06, without phonons or spin–orbit coupling", "program": "our DFT code", "known_error": "In our tests on six semiconductors with 4f electrons in the core, HSE06's gap was narrower than the measured one, mostly an edge of absorption, by 0.35 eV on average and by up to 0.6."}, "notes": ["Real 4f levels can lie within the gap, and absorb light below it.", "The remaining notes are on the crystal's structure and ground state.", "Nd is calculated as trivalent, with its 4f electrons held in the core, so their moment and levels are left out. Its PAW file is pslibrary's, regenerated with an added f projector that was set by agreement with VASP."], "structure": {"cell": {"a": 8.35, "c": 20.664}, "sites": [["Na", "9d", 0.5, 0, 0.5], ["Nd", "9e", 0.5, 0, 0], ["Zr", "3a", 0, 0, 0], ["Se", "6c", 0, 0, 0.2525], ["Se", "18h", 0.155, 0.845, 0.0759]], "relaxed_in": "r²SCAN+rVV10", "starting_structure": "a calculated one from the Alexandria database"}, "values": {"band_gap_eV": 2.12, "gap_type": "direct", "valence_top_at": "Γ", "conduction_bottom_at": "Γ", "least_direct_gap_eV": 2.12}, "ground_state": {"method": "r²SCAN+rVV10", "program": "our DFT code", "energy_above_hull_meV_per_atom": 26, "band_gap_eV": 1.67, "magnetic_order_without_4f_moments": "none"}, "run_times": {"this_property": ["Our DFT code, HSE06 single point with band energies (15 atoms, 3×3×3 k-mesh, bands at 3 k-points): 1.7 min on 16 vCPUs (Intel Xeon)."]}}